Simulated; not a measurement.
{"formula": "Pb4Zr3TiO12", "space_group": "Cm", "property": "surface energy and band edges", "of": {"face": "(0 1 0)", "termination": "half a plane of Pb2Zr2O2, with O at 1.37 Å beneath it as cut"}, "method": {"name": "r²SCAN on a slab, with HSE06 for the band edges that are marked so", "program": "dft", "known_error": "In our tests on ten faces, ionisation energies were on average 0.4 eV off in HSE06 and 0.8 in r²SCAN, and up to 1.1 and 1.7 too low (MgO), and seven faces' affinities 0.3 and 0.4 eV off on average, and up to 0.9 and 1.2; the surface energy is untested."}, "notes": ["The band edges are the crystal's own, and leave out the face's states in the gap.", "The cut leaves half of one plane on each side, and a face that ends in a whole plane can have very different values.", "The slab is bare and stoichiometric. A learned potential (PET-OMat) chose its cut and starting positions, from which r²SCAN relaxed it, with its middle held. A reconstruction may have been missed.", "The remaining notes are on the crystal's structure and ground state.", "In a wide-gap oxide of Ti, V, Nb, Ta, Mo or W, the gap in r²SCAN is typically 0 to 15% below the measured edge of absorption, by our tests.", "With spin–orbit coupling a gap in r²SCAN is usually too narrow, so it needn't be nearer the real one than the gap without."], "values": {"surface_energy_J_per_m2": 1.14, "ionisation_energy_eV": 5.09, "electron_affinity_eV": 1.73, "ionisation_energy_hse06_eV": 5.45, "electron_affinity_hse06_eV": 1.47, "gap_at_face_eV": 3.22, "empty_surface_states_below_conduction_bottom_eV": 0.14, "tensile_surface_stress_averaged_over_directions_N_per_m": 1.8, "outer_atoms_move_out_from_slab_middle_A": {"Zr": -0.14, "O": 0.28, "Pb": -0.44}}, "structure": {"cell": {"a": 11.717, "b": 11.62, "c": 4.187, "beta": 91.04}, "sites": [["Pb", "2a", 0, 0, 0], ["Pb", "2a", 0.4882, 0, 0.0007], ["Pb", "4b", 0.2388, 0.2431, 0.9941], ["Zr", "2a", 0.7169, 0, 0.5518], ["Zr", "4b", 0.4684, 0.2524, 0.5506], ["Ti", "2a", 0.2217, 0, 0.5313], ["O", "2a", 0.2031, 0, 0.1003], ["O", "2a", 0.697, 0, 0.0725], ["O", "4b", 0.0772, 0.3811, 0.5991], ["O", "4b", 0.085, 0.1171, 0.6028], ["O", "4b", 0.324, 0.1224, 0.5955], ["O", "4b", 0.3277, 0.3656, 0.5997], ["O", "4b", 0.4475, 0.2468, 0.0699]], "relaxed_in": "r²SCAN", "starting_structure": "a calculated one from the Open Quantum Materials Database", "slab": {"atoms": 60, "thickness_A": 17.4, "surface_cell": {"a": 4.19, "b": 11.72, "gamma": 89.0}}}, "ground_state": {"method": "r²SCAN", "program": "dft", "energy_above_hull_meV_per_atom": 34, "magnetic_order": "none"}, "notes_on_the_results": {"notes": ["Relaxing forms new Pb–O bonds of 2.24 Å in place of severed ones.", "The cut breaks 8.2 Zr–O (2.02 to 2.28 Å) and 4.1 Pb–O (2.41 Å) bonds per nm², besides 16.3 Pb–O (2.82 to 3.04 Å) contacts, for the two new faces together.", "The values leave out spin–orbit coupling, which takes the crystal's gap from 3.36 to 3.11 eV, and can move both band edges.", "Another cut of this face gives 1.2 J/m²."]}, "run_times": {"this_property": ["The learned potential PET-OMat, first guess at the structure, which DFT may not use (20 atoms): 13 s on 4 vCPUs (AMD EPYC).", "The learned potential PET-OMat, screening and relaxations of candidate slabs, 4 runs (at most 128 atoms): from 2.5 min (1 face) to 10 min (13 faces) on 16 vCPUs, summing to 20 min.", "r²SCAN single point, 16 runs: from 17 s (40 atoms, 3×3×3 k-mesh) to 11 min (120 atoms, 49 k-points, cell with vacuum) on 16 vCPUs (AMD EPYC), summing to 38 min.", "r²SCAN single point, 5 runs: from 26 s (20 atoms, 54 k-points) to 38 s (40 atoms, 6 k-points, cell with vacuum) on 4 vCPUs (AMD EPYC), summing to 2.7 min.", "r²SCAN relaxation in a fixed cell, 5 runs (cell with vacuum): from 38 s (40 atoms, 8 k-points, 8 steps) to 85 s (80 atoms, 4 k-points, 9 steps) on 16 vCPUs (AMD EPYC), summing to 5.0 min.", "r²SCAN single point with band energies, 2 runs (60 atoms, 10 k-points, bands at 26 k-points, cell with vacuum): 73 to 89 s each on 16 vCPUs (AMD EPYC).", "r²SCAN single point with band energies, 2 runs (20 atoms, bands at 1 k-point): 13 s (30 k-points) and 15 s (24 k-points) on 4 vCPUs (AMD EPYC).", "HSE06 single point with band energies (20 atoms, 24 k-points, bands at 2 k-points): 43 s on 16 vCPUs (AMD EPYC).", "HSE06 single point, 2 runs (40 atoms, 6 k-points, cell with vacuum): 11 to 12 min each on 16 vCPUs (AMD EPYC).", "Together these used 24 vCPU-hours.", "These runs were for 6 cuts of its faces together."]}}